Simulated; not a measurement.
{"formula": "Rb2PdF6", "space_group": "Fm-3m", "property": "elastic stiffness", "method": {"name": "r²SCAN, from the stresses under strains of about 1% with the atoms relaxed, at 0 K", "program": "dft", "known_error": "In our tests of r²SCAN on semiconductors and insulators without moments, the bulk modulus was typically 6% from the measured one (167 crystals), and the shear modulus 4%, mostly too high (57)."}, "notes": ["The constants are the independent ones, in Voigt's notation.", "The first three moduli are a polycrystal's, as Hill's means of Reuss's and Voigt's bounds, and they give the sound speeds and the Debye temperature. The hydrostatic bulk modulus is a single crystal's, in the limit of zero pressure. The minimum conductivity is Cahill's estimate of what vibrations alone would carry in the same solid fully disordered, at high temperature, and isn't the crystal's.", "An elastically stable crystal can still have unstable vibrations.", "The remaining notes are on the crystal's structure and ground state.", "In our tests on compounds of Rh, Ir, Pd, Pt or Au with oxygen or a halogen, the gap in r²SCAN was typically 30 to 50% narrower than HSE06's, which may itself be too wide."], "values": {"bulk_modulus_GPa": 20.0, "shear_modulus_GPa": 9.6, "young_modulus_GPa": 24.8, "poisson_ratio": 0.29, "elastically_stable": true, "elastic_constants_GPa": {"C11": 32.1, "C12": 13.9, "C44": 9.9}, "density_g_per_cm3": 4.18, "hydrostatic_bulk_modulus_GPa": 20.0, "bulk_modulus_bounds_GPa": [20.0, 20.0], "shear_modulus_bounds_GPa": [9.6, 9.6], "universal_anisotropy_index": 0.0, "bulk_over_shear_modulus": 2.09, "young_moduli_along_x_y_z_GPa": [23.7, 23.7, 23.7], "linear_compressibilities_along_x_y_z_per_TPa": [16.7, 16.7, 16.7], "longitudinal_sound_speed_km_per_s": 2.8, "transverse_sound_speed_km_per_s": 1.52, "mean_sound_speed_km_per_s": 1.69, "debye_temperature_K": 195, "minimum_lattice_thermal_conductivity_W_per_m_K": 0.49}, "structure": {"cell": {"a": 8.538}, "sites": [["Rb", "8c", 0.25, 0.25, 0.25], ["Pd", "4a", 0, 0, 0], ["F", "24e", 0.2246, 0, 0]], "relaxed_in": "r²SCAN", "starting_structure": "a calculated one from the Materials Project"}, "ground_state": {"method": "r²SCAN", "program": "dft", "energy_above_hull_meV_per_atom": 0, "magnetic_order": "none"}, "run_times": {"this_property": ["r²SCAN relaxation in a fixed cell for the elastic constants, 3 runs (9 atoms, 5×5×5 k-mesh): from 9 s to 10 s (both of those: 3 steps) on 4 vCPUs (AMD EPYC), summing to 28 s."]}}